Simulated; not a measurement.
{"formula": "AgBiPdSe3", "space_group": "P2_12_12_1", "property": "Bader charges", "method": {"name": "r²SCAN+rVV10, with Bader's analysis of the density", "program": "our DFT code", "known_error": "In our tests on over 100 crystals, our DFT code's and VASP's mean charges of an element differed by 0.01 e in the median, and by about 0.3 e at most, in perchlorates, where our DFT code's match a calculation with all the electrons."}, "notes": ["Sites are numbered by element in the order of the structure's list, and are given only where an element's atoms differ by 0.05 e or more.", "A Bader charge is not an oxidation state: in a salt it's usually smaller, and in an alloy it also counts how the atoms share the space.", "Our own script averages the atoms' charges, and gives any maximum of the density on a bond between two like atoms of a non-metal or metalloid to those atoms.", "The values leave out spin–orbit coupling.", "The remaining notes are on the crystal's structure and ground state.", "r²SCAN+rVV10 puts Cu's and Ag's filled d levels too high, so such a compound's gap is typically 0.6 to 1.1 eV too narrow, and can close.", "With spin–orbit coupling a gap in r²SCAN+rVV10 is usually too narrow, so it needn't be nearer the real one than the gap without."], "caution": "The crystal's structure or ground state is in some doubt; see the notes after the results.", "values": {"mean_charges_e": {"Ag": 0.32, "Bi": 1.07, "Pd": 0.12, "Se": -0.51}, "charges_of_unlike_sites_e": {"Se1": -0.6, "Se2": -0.41, "Se3": -0.51}, "mean_basin_volumes_Å3": {"Ag": 20.0, "Bi": 24.4, "Pd": 19.6, "Se": 25.7}}, "structure": {"cell": {"a": 4.619, "b": 8.409, "c": 14.531}, "sites": [["Ag", "4a", 0.0409, 0.1836, 0.4483], ["Bi", "4a", 0.1005, 0.1765, 0.126], ["Pd", "4a", 0.0147, 0.595, 0.7432], ["Se", "4a", 0.187, 0.0982, 0.9165], ["Se", "4a", 0.2558, 0.3386, 0.7114], ["Se", "4a", 0.1799, 0.5606, 0.9012]], "relaxed_in": "r²SCAN+rVV10", "starting_structure": "a calculated one from the Open Quantum Materials Database"}, "ground_state": {"method": "r²SCAN+rVV10", "program": "our DFT code", "energy_above_hull_meV_per_atom": 31, "magnetic_order": "none"}, "notes_on_the_results": {"notes": ["The remaining notes are on the crystal's structure and ground state.", "The crystal's relaxation moved far from the starting structure.", "The ground state's band edges weren't searched for again with spin–orbit coupling, so its gap with that may be too wide."]}, "run_times": {"this_property": ["Our DFT code, r²SCAN+rVV10 single point with Bader charges (24 atoms, 72 k-points): 52 s on 16 vCPUs (AMD EPYC)."]}}